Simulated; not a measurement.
{"formula": "HfZr3Si2", "space_group": "Fmm2", "property": "orbital make-up of the electronic states", "method": {"name": "r²SCAN, with Löwdin's projections of the states", "program": "our DFT code", "known_error": "In our tests on 61 crystals, our DFT code and VASP agreed within 0.05 eV on a centre and 1 point on a share nine times in ten, but another choice of orbitals often changes a share by 10 to 60% of itself, and typically moves a centre by 0.1 eV, or by 0.3 for an early metal's d and 0.7 for a metal's p."}, "notes": ["Our DFT code projects the states on free atoms' orbitals, made orthogonal by Löwdin's method, and our own script averages over energy, so counts and shares are approximate.", "A shell's centre is the mean energy of the middle 80% of its filled states, over all its element's atoms, and its marks are the means around their 10% and 90% points. Its count includes its share of the bonds, so a formally empty shell has one too.", "Energies are from the Fermi level, and states are counted down to −17 eV. A shell may have gaps between its marks, so its centre is a mean and needn't be a level. Weight in a distant band can pull a mark far out, and the centre too.", "Densities of states are of both spins, and are converged to about 5%, except beside narrow peaks and in dips. Those at the Fermi level are averaged over about 0.1 eV, so beside a steep edge they take in its tail.", "The rest of the states lies in shells that aren't named, such as most elements' outer s, or in no orbital, as between the atoms. Most metals' empty p shells aren't projected on, so their neighbours' counts and shares take in part of that weight.", "These states are calculated without spin–orbit coupling, which would split Hf 5d."], "values": {"filled_shells": {"Hf 5d": {"electrons_per_atom": 3.1, "centre_eV": -1.52, "lower_mark_eV": -4.8, "upper_mark_eV": -0.4}, "Zr 4d": {"electrons_per_atom": 3.1, "centre_eV": -1.49, "lower_mark_eV": -4.5, "upper_mark_eV": -0.4}, "Si 3p": {"electrons_per_atom": 3.0, "centre_eV": -2.96, "lower_mark_eV": -6.2, "upper_mark_eV": -1.1}}, "states_at_the_fermi_level_per_eV_per_atom": 0.44, "mean_states_per_eV_per_atom_in_ranges_from_the_fermi_level": {"−1.5 to 0 eV": 1.06, "−0.3 to 0 eV": 0.48, "0 to 0.3 eV": 0.37, "0 to 1.5 eV": 0.5}, "shares_at_the_fermi_level_percent": {"Zr 4d": 61, "Hf 5d": 21, "Si 3p": 7, "the rest": 11}, "states_at_the_fermi_level_per_eV_per_atom_of_its_element": {"Hf 5d": 0.55, "Zr 4d": 0.54, "Si 3p": 0.092}}, "structure": {"cell": {"a": 5.264, "b": 9.326, "c": 9.377}, "sites": [["Hf", "4a", 0, 0, 0], ["Zr", "4a", 0, 0, 0.3156], ["Zr", "8c", 0, 0.1569, 0.6577], ["Si", "8b", 0.25, 0.25, 0.4083]], "relaxed_in": "r²SCAN", "starting_structure": "a calculated one from the Open Quantum Materials Database"}, "ground_state": {"method": "r²SCAN", "program": "our DFT code", "energy_above_hull_meV_per_atom": 3, "magnetic_order": "none"}, "notes_on_the_results": {"notes": ["Within 1.5 eV of the Fermi level the density of states, per eV and atom and averaged over about 0.1 eV, is highest (1.65) at −0.75 eV. It stays above half of that from −1.58 to −0.38 eV, which reaches beyond those 1.5 eV. Within 1.5 eV of the Fermi level it is lowest (0.26) at +0.30 eV."]}, "run_times": {"this_property": ["Our DFT code, r²SCAN single point with density of states (6 atoms, 9×9×9 k-mesh, 16×16×16 k-mesh for the density of states): 52 s on 16 vCPUs (Intel Xeon)."]}}